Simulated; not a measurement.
{"formula": "Sr2Mg12Pt7", "space_group": "P-6", "property": "orbital make-up of the electronic states", "method": {"name": "r²SCAN, with Löwdin's projections of the states", "program": "our DFT code", "known_error": "In our tests on 61 crystals, our DFT code and VASP agreed within 0.05 eV on a centre and 1 point on a share nine times in ten, but another choice of orbitals often changes a share by 10 to 60% of itself, and typically moves a centre by 0.1 eV, or by 0.3 for an early metal's d and 0.7 for a metal's p."}, "notes": ["Our DFT code projects the states on free atoms' orbitals, made orthogonal by Löwdin's method, and our own script averages over energy, so counts and shares are approximate.", "A shell's centre is the mean energy of the middle 80% of its filled states, over all its element's atoms, and its marks are the means around their 10% and 90% points. Its count includes its share of the bonds, so a formally empty shell has one too.", "Energies are from the Fermi level, and states are counted down to −12 eV. A shell may have gaps between its marks, so its centre is a mean and needn't be a level. Weight in a distant band can pull a mark far out, and the centre too.", "Densities of states are of both spins, and are converged to about 5%, except beside narrow peaks and in dips. Those at the Fermi level are averaged over about 0.1 eV, so beside a steep edge they take in its tail.", "The empty d shell of Sr is projected on for the shares, and not for the counts.", "The d shell of Sr is wide enough to take in part of the neighbours' states, so its weight at the Fermi level can be too high.", "These states are calculated without spin–orbit coupling, which would split Pt 5d."], "caution": "Some of these results are doubtful; see the notes after them.", "values": {"filled_shells": {"Pt 5d": {"electrons_per_atom": 9.6, "centre_eV": -3.19, "lower_mark_eV": -4.0, "upper_mark_eV": -2.5}}, "states_at_the_fermi_level_per_eV_per_atom": 0.33, "mean_states_per_eV_per_atom_in_ranges_from_the_fermi_level": {"−1.5 to 0 eV": 0.29, "−0.3 to 0 eV": 0.27, "0 to 0.3 eV": 0.34, "0 to 1.5 eV": 0.39}, "shares_at_the_fermi_level_percent": {"Sr 4d": 14, "Pt 5d": 12, "the rest": 74}, "states_at_the_fermi_level_per_eV_per_atom_of_its_element": {"Sr 4d": 0.48, "Pt 5d": 0.12}}, "structure": {"cell": {"a": 10.786, "c": 4.169}, "sites": [["Sr", "1a", 0, 0, 0], ["Sr", "1d", "1/3", "2/3", 0.5], ["Mg", "3j", 0.1009, 0.3876, 0], ["Mg", "3j", 0.3903, 0.2116, 0], ["Mg", "3k", 0.0525, 0.7632, 0.5], ["Mg", "3k", 0.5445, 0.1183, 0.5], ["Pt", "1e", "2/3", "1/3", 0], ["Pt", "3j", 0.0709, 0.6189, 0], ["Pt", "3k", 0.2577, 0.0441, 0.5]], "relaxed_in": "r²SCAN", "starting_structure": "a calculated one from the Alexandria database"}, "ground_state": {"method": "r²SCAN", "program": "our DFT code", "energy_above_hull_meV_per_atom": 0, "magnetic_order": "none"}, "notes_on_the_results": {"notes": ["Within 1.5 eV of the Fermi level the density of states, per eV and atom and averaged over about 0.1 eV, is highest (0.46) at +0.85 eV. Within 1.5 eV of the Fermi level it is lowest (0.24) at −0.75 eV.", "The rest of the states lies in shells that aren't named, such as most elements' outer s, or in no orbital, as between the atoms. At the Fermi level it is so large that the named shells are a poor description. Most metals' empty p shells aren't projected on, so their neighbours' counts and shares take in part of that weight."]}, "run_times": {"this_property": ["Our DFT code, r²SCAN single point with density of states, 2 runs (21 atoms, 144 k-points, 784-point k-mesh for the density of states): 82 to 98 s each on 16 vCPUs.", "Of these, the runs added for the analysis of the shells (methods run: r²SCAN) used 26 vCPU-minutes.", "Of these, the runs added for the analysis of the Fermi level (methods run: r²SCAN) used 22 vCPU-minutes.", "A calculation may also rest on runs that weren't added for it."]}}